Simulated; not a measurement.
{"material": "amorphous SiO₂/largely crystalline HfO₂ with an oxide layer of 75% Tc and 25% Be", "family": "dipole layers between amorphous silica and largely crystalline hafnia", "design": {"dopant": "Be", "codopant": "Tc", "share": 75}, "added_cations_1e14_per_cm2": {"Be": 1.81, "Tc": 5.44}, "method": "Learned potentials made this structure. NEP89 quenched the two films, and PET-MAD relaxed them, and then, with every mass set to 25 u, melted the middle of the stack at 5000 K, held it at 3200 K for 4.5 ps, cooled it to 1400 K in 9 ps and then to 100 K, and relaxed it. r²SCAN at 500 eV (PAW, Γ point, dipole correction) then relaxed it for up to 12 steps, towards 0.12 eV/Å. Atoms tagged 0 stayed where the potentials put them, and those tagged 2 moved as one body. The undoped stacks' and crystalline oxides' values were calculated beforehand in the DFT code, with the same PAW files. A threshold shift is the vacuum step of a blank, which is the same stack with a layer of HfO₂, less this stack's. In trials with Tc alone, no chain of bonds joined the silica to the hafnia in 8 of 11 cells. The shift of such a cell is that of two separate faces with the oxide between them, and not of a bonded gate stack.", "check_against_measurements": "This method missed its check: for six elements, differences between mean shifts were 0.32 V off, where 0.25 was allowed and predicting no change gives 0.44. That supports a large change's direction, and not its size. The other quantities are unchecked. No measured shift was compared for Be. No measured shift was compared for Tc.", "limits": "There is no silicon channel, gate metal or fixed charge, and the layer was put at the interface by hand. The potentials have no explicit long-range electrostatics. PET-MAD's energies favour large dipoles more than r²SCAN's do, so it probably exaggerates differences between layers. The slab's free faces can set its gap. The melt's height is fixed by an assumed volume for each oxide, which the added thickness mostly repeats.", "note": "This is one small glass. Its step scatters from glass to glass by 0.6 to 1.2 V, depending on the layer, so only the mean of many is a prediction. A state's shares are as the DFT code divides it among the atoms, and another division would give other shares.", "zero_of_the_shifts": "The blank only adds HfO₂ to HfO₂, which should shift nothing, yet its vacuum step lies 0.26 ± 0.05 V from that of the stack with no layer, for an unknown cause. So the zero of these shifts is unsure by about that much, and those from the blank were mostly more negative than the measured ones.", "r2SCAN": {"vacuum_step_hafnia_less_silica_eV": -1.762, "slab_gap_eV": 1.349, "highest_filled_state_shares": {"O": 0.95, "Si": 0.0, "Hf": 0.05, "Tc": 0.0, "Be": 0.0}, "lowest_empty_state_shares": {"O": 0.49, "Si": 0.0, "Hf": 0.02, "Tc": 0.48, "Be": 0.0}, "threshold_shift_V": -0.134, "largest_force_left_eV_per_angstrom": 0.091, "dopants": {"Be": {"effective_coordination_number": 3.04, "oxygen_bond_angstrom": 1.57, "share_of_its_oxygens_on_Si": 0.5, "share_of_its_oxygens_on_Hf": 0.17}, "Tc": {"effective_coordination_number": 3.93, "oxygen_bond_angstrom": 1.718, "share_of_its_oxygens_on_Si": 0.04, "share_of_its_oxygens_on_Hf": 0.5}}, "Si_O_Si_bridges": 45, "oxygens_on_one_Si": 6, "O_O_bonds": 0}, "structure_from_the_learned_potentials": {"cell_angstrom": [10.5, 10.5, 31.0], "elements": "O O O O Si Si O Si Si Si Si O O Si O O O O Si O O O Si O O O Si Si O Si Si Si Si O O O O Si O O O Si O Si O O O O Si O O O O O O Si Si O Si O O O O O Si O O O O Si O O Hf O O O O O O O O O O O O O O Hf O Hf O Hf O O Hf O O O O O Hf Hf O Hf O O O O O Hf O Hf Hf Hf O Hf O Hf O Hf O O O O O O Hf Hf Hf O Hf O O O Hf Hf Hf O O O O Hf Hf O O Tc O O O O O O Tc O Be Tc O O O O O O O O O Tc O O O Tc O O Be Tc O", "tags": "1110011010111111010010010010010001010111011110111000001101001110101001011121111211222112221122121211212122222221122212121212111222121121211211121111111111111111111111111111111", "positions_angstrom": [[1.659, 3.091, 10.131], [0.054, 6.772, 12.676], [1.184, 4.393, 13.153], [1.158, 9.436, 7.161], [10.282, 9.322, 7.968], [6.797, 5.942, 12.361], [2.382, 0.624, 10.217], [3.871, 9.848, 6.476], [0.311, 3.031, 13.133], [7.702, 5.45, 6.427], [3.718, 0.271, 9.379], [4.165, 6.918, 10.745], [1.423, 5.645, 10.86], [9.426, 6.992, 13.823], [4.028, 8.678, 12.704], [9.468, 3.276, 12.247], [6.388, 6.367, 6.228], [4.26, 0.772, 13.07], [8.786, 3.986, 8.82], [4.925, 8.612, 6.306], [10.224, 4.581, 9.159], [4.45, 1.598, 8.797], [5.206, 7.167, 6.989], [10.35, 1.15, 10.314], [5.641, 7.363, 8.554], [8.546, 9.056, 5.388], [4.061, 7.085, 12.361], [4.771, 2.083, 7.284], [7.656, 3.997, 5.693], [1.226, 4.574, 9.704], [1.164, 9.407, 5.55], [3.706, 4.853, 7.884], [9.131, 0.048, 5.791], [4.838, 4.962, 9.08], [3.899, 6.18, 6.948], [7.978, 3.544, 10.128], [9.299, 10.493, 7.42], [7.944, 3.25, 11.712], [10.39, 3.758, 17.698], [5.364, 6.366, 13.018], [9.624, 7.906, 7.507], [9.964, 10.118, 10.77], [2.712, 6.48, 12.973], [7.626, 0.286, 12.18], [4.654, 10.146, 10.556], [0.422, 7.996, 5.142], [0.102, 9.684, 12.147], [6.664, 6.232, 10.748], [5.359, 6.348, 9.787], [3.931, 3.467, 7.052], [6.352, 2.299, 7.152], [4.395, 0.877, 6.241], [0.125, 0.099, 5.084], [2.744, 9.601, 5.291], [8.468, 4.783, 19.903], [1.296, 1.682, 10.781], [9.46, 7.758, 5.872], [8.338, 10.14, 10.893], [7.792, 2.586, 6.498], [8.871, 6.288, 5.651], [7.046, 4.345, 12.485], [7.21, 1.824, 11.934], [7.979, 6.745, 13.088], [8.246, 1.367, 5.508], [4.788, 9.971, 12.154], [8.867, 2.793, 7.709], [8.692, 6.27, 17.489], [2.251, 5.004, 8.583], [7.91, 5.144, 8.033], [1.324, 5.838, 12.447], [3.472, 9.816, 8.064], [10.455, 9.202, 9.542], [0.12, 2.292, 18.94], [8.628, 10.366, 16.09], [1.425, 9.461, 25.913], [8.814, 7.598, 20.116], [0.543, 0.266, 21.373], [0.388, 0.89, 17.342], [8.452, 6.084, 22.302], [6.668, 5.963, 25.916], [8.054, 2.014, 17.495], [0.274, 3.324, 20.751], [1.74, 7.711, 24.096], [9.483, 9.466, 25.863], [9.479, 5.97, 25.871], [7.861, 3.944, 15.507], [1.949, 4.813, 19.192], [5.52, 0.713, 25.484], [4.27, 4.22, 23.903], [8.112, 5.966, 24.394], [1.942, 6.93, 17.633], [3.968, 7.745, 21.831], [4.27, 0.713, 23.898], [6.995, 4.215, 24.1], [6.636, 2.721, 16.365], [6.994, 0.714, 24.1], [5.498, 2.435, 22.405], [4.226, 5.973, 25.861], [0.429, 5.675, 21.704], [2.441, 1.99, 14.61], [5.524, 4.215, 25.488], [7.222, 8.808, 20.373], [6.994, 7.715, 24.102], [2.445, 0.761, 21.385], [1.743, 0.713, 24.096], [9.522, 0.715, 23.91], [9.482, 2.464, 25.865], [6.668, 9.465, 25.916], [1.74, 4.217, 24.09], [2.858, 9.462, 24.38], [4.227, 9.466, 25.853], [9.13, 0.684, 21.707], [9.747, 4.204, 15.841], [0.277, 0.713, 25.491], [9.521, 4.217, 23.911], [5.519, 7.714, 25.488], [6.641, 4.56, 17.846], [0.278, 4.214, 25.492], [1.97, 1.643, 19.489], [0.275, 7.712, 25.494], [8.471, 2.541, 22.266], [1.424, 5.96, 25.914], [0.752, 10.257, 14.883], [1.424, 2.467, 25.907], [4.029, 5.261, 17.337], [2.516, 2.585, 22.211], [7.111, 1.076, 18.998], [2.86, 5.964, 24.383], [8.11, 9.465, 24.392], [4.227, 2.465, 25.852], [9.303, 4.318, 21.755], [6.668, 2.464, 25.912], [8.661, 9.222, 22.167], [3.531, 7.61, 19.735], [8.112, 2.464, 24.39], [9.818, 7.455, 21.774], [2.859, 2.466, 24.378], [6.88, 9.672, 18.63], [7.233, 0.286, 20.916], [9.522, 7.712, 23.91], [3.035, 5.964, 22.158], [2.053, 4.376, 21.259], [3.588, 1.027, 18.359], [4.269, 7.713, 23.9], [3.931, 0.456, 16.09], [2.52, 4.559, 17.499], [6.595, 2.92, 19.995], [6.092, 5.073, 21.656], [1.631, 4.88, 16.079], [2.924, 9.392, 22.204], [10.371, 2.75, 14.653], [0.922, 8.117, 20.061], [7.612, 5.721, 18.659], [6.49, 6.928, 19.141], [7.787, 0.419, 14.852], [5.509, 3.566, 21.175], [6.524, 1.182, 15.106], [2.84, 2.837, 17.42], [5.411, 1.769, 17.941], [3.946, 3.832, 20.404], [9.523, 8.482, 14.388], [1.217, 1.89, 12.393], [8.572, 0.218, 13.519], [4.072, 0.467, 20.138], [5.774, 8.119, 21.459], [4.021, 1.507, 14.727], [0.121, 8.696, 17.213], [9.76, 5.924, 14.97], [4.738, 3.02, 15.148], [10.328, 10.094, 16.304], [9.133, 1.28, 19.711], [6.342, 9.874, 12.521], [9.886, 9.674, 13.477], [2.123, 8.102, 18.829], [2.596, 9.645, 18.134]]}, "structure_after_r2SCAN": {"cell_angstrom": [10.5, 10.5, 31.0], "elements": "O O O O Si Si O Si Si Si Si O O Si O O O O Si O O O Si O O O Si Si O Si Si Si Si O O O O Si O O O Si O Si O O O O Si O O O O O O Si Si O Si O O O O O Si O O O O Si O O Hf O O O O O O O O O O O O O O Hf O Hf O Hf O O Hf O O O O O Hf Hf O Hf O O O O O Hf O Hf Hf Hf O Hf O Hf O Hf O O O O O O Hf Hf Hf O Hf O O O Hf Hf Hf O O O O Hf Hf O O Tc O O O O O O Tc O Be Tc O O O O O O O O O Tc O O O Tc O O Be Tc O", "tags": "1110011010111111010010010010010001010111011110111000001101001110101001011121111211222112221122121211212122222221122212121212111222121121211211121111111111111111111111111111111", "positions_angstrom": [[1.589, 3.073, 10.148], [0.291, 6.661, 12.981], [1.317, 4.248, 13.235], [1.158, 9.436, 7.161], [10.282, 9.322, 7.968], [6.906, 5.892, 12.282], [2.319, 0.627, 10.152], [3.871, 9.848, 6.476], [0.337, 2.964, 13.17], [7.702, 5.45, 6.427], [3.687, 0.28, 9.366], [4.239, 6.862, 10.754], [1.4, 5.581, 10.936], [9.465, 6.779, 13.892], [4.006, 8.591, 12.714], [9.552, 3.312, 12.226], [6.388, 6.367, 6.228], [4.13, 0.653, 13.16], [8.786, 3.986, 8.82], [4.925, 8.612, 6.306], [10.218, 4.604, 9.159], [4.45, 1.598, 8.797], [5.206, 7.167, 6.989], [10.287, 1.1, 10.403], [5.641, 7.363, 8.554], [8.546, 9.056, 5.388], [4.17, 7.011, 12.364], [4.771, 2.083, 7.284], [7.656, 3.997, 5.693], [1.219, 4.571, 9.712], [1.164, 9.407, 5.55], [3.706, 4.853, 7.884], [9.131, 0.048, 5.791], [4.856, 4.938, 9.061], [3.899, 6.18, 6.948], [8.012, 3.494, 10.133], [9.299, 10.493, 7.42], [8.021, 3.206, 11.717], [10.285, 3.124, 17.788], [5.537, 6.405, 12.999], [9.624, 7.906, 7.507], [9.932, 10.044, 10.804], [2.907, 6.261, 12.989], [7.608, 0.203, 12.22], [4.565, 10.152, 10.589], [0.422, 7.996, 5.142], [0.048, 9.568, 12.182], [6.728, 6.156, 10.679], [5.404, 6.312, 9.757], [3.931, 3.467, 7.052], [6.352, 2.299, 7.152], [4.395, 0.877, 6.241], [0.125, 0.099, 5.084], [2.744, 9.601, 5.291], [8.192, 4.105, 20.096], [1.25, 1.653, 10.789], [9.46, 7.758, 5.872], [8.306, 10.037, 10.936], [7.792, 2.586, 6.498], [8.871, 6.288, 5.651], [7.098, 4.296, 12.477], [7.336, 1.774, 12.011], [8.168, 6.653, 12.906], [8.246, 1.367, 5.508], [4.706, 9.924, 12.173], [8.867, 2.793, 7.709], [8.557, 5.48, 17.654], [2.251, 5.004, 8.583], [7.91, 5.144, 8.033], [1.468, 5.69, 12.536], [3.472, 9.816, 8.064], [10.45, 9.192, 9.546], [-0.219, 1.612, 19.033], [8.339, 9.81, 16.148], [1.148, 8.77, 26.138], [8.624, 6.936, 20.322], [0.25, -0.431, 21.643], [0.036, 0.147, 17.532], [8.167, 5.382, 22.51], [6.39, 5.272, 26.141], [7.875, 1.41, 17.797], [-0.012, 2.683, 20.891], [1.462, 7.02, 24.321], [9.205, 8.775, 26.088], [9.202, 5.279, 26.095], [7.762, 3.382, 15.803], [1.654, 4.241, 19.432], [5.243, 0.022, 25.709], [3.992, 3.53, 24.128], [7.834, 5.276, 24.619], [1.598, 6.353, 17.883], [3.723, 7.052, 22.078], [3.992, 0.022, 24.123], [6.718, 3.524, 24.325], [6.509, 2.137, 16.6], [6.717, 0.024, 24.325], [5.207, 1.762, 22.629], [3.948, 5.282, 26.086], [0.154, 5.012, 21.932], [2.274, 1.731, 14.747], [5.246, 3.524, 25.712], [6.991, 8.126, 20.574], [6.716, 7.024, 24.327], [2.134, 0.079, 21.568], [1.466, 0.022, 24.321], [9.245, 0.024, 24.135], [9.204, 1.774, 26.09], [6.391, 8.774, 26.141], [1.463, 3.526, 24.315], [2.58, 8.772, 24.605], [3.949, 8.775, 26.078], [8.838, 0.0, 21.937], [9.602, 3.935, 15.999], [-0.0, 0.022, 25.716], [9.244, 3.526, 24.136], [5.242, 7.023, 25.713], [6.379, 3.929, 18.041], [0.0, 3.523, 25.716], [1.62, 0.924, 19.649], [-0.002, 7.021, 25.719], [8.194, 1.864, 22.488], [1.147, 5.269, 26.139], [0.493, 10.098, 14.923], [1.147, 1.776, 26.132], [3.716, 4.663, 17.691], [2.198, 1.888, 22.42], [6.858, 0.404, 19.233], [2.583, 5.274, 24.608], [7.832, 8.774, 24.617], [3.95, 1.775, 26.077], [9.04, 3.619, 21.972], [6.391, 1.774, 26.136], [8.355, 8.522, 22.389], [3.338, 6.907, 19.927], [7.835, 1.774, 24.615], [9.524, 6.756, 22.028], [2.582, 1.775, 24.603], [6.689, 9.007, 18.831], [6.937, -0.394, 21.139], [9.245, 7.021, 24.135], [2.762, 5.276, 22.36], [1.758, 3.689, 21.476], [3.327, 0.42, 18.54], [3.992, 7.022, 24.125], [3.696, 0.013, 16.126], [2.208, 3.947, 17.752], [6.306, 2.27, 20.215], [5.752, 4.403, 21.876], [1.427, 4.405, 16.3], [2.661, 8.698, 22.397], [10.29, 2.67, 14.651], [0.748, 7.704, 20.164], [7.408, 5.046, 18.828], [6.338, 6.304, 19.269], [7.599, -0.032, 14.894], [5.206, 2.881, 21.393], [6.35, 0.732, 15.222], [2.569, 2.241, 17.634], [5.183, 1.102, 18.129], [3.635, 3.094, 20.608], [9.474, 8.293, 14.444], [1.218, 1.811, 12.414], [8.476, -0.01, 13.598], [3.779, -0.164, 20.309], [5.509, 7.425, 21.62], [3.828, 1.189, 14.885], [-0.023, 8.037, 16.912], [9.5, 5.645, 15.027], [4.601, 2.612, 15.5], [10.062, 9.525, 16.248], [8.861, 0.612, 19.969], [6.263, 9.871, 12.512], [9.853, 9.535, 13.52], [1.996, 7.515, 19.021], [2.473, 8.991, 18.199]]}, "run_times": ["melt and quench of 2 cells with the learned potential PET-MAD, 64 runs (175 atoms): 2,237 to 7,540 s each on 4 vCPUs (AMD EPYC, Intel Xeon).", "r²SCAN relaxation, 126 runs (175 atoms): 213 to 1,659 s each on 16 vCPUs (AMD EPYC, Intel Xeon).", "HSE06 single point, 3 runs (175 atoms): 982 to 1,616 s each on 16 vCPUs (AMD EPYC, Intel Xeon)."]}